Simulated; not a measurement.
{"formula": "SrCeO2Br", "space_group": "Cmc2_1", "property": "electric field gradients and quadrupole couplings", "method": {"name": "r²SCAN+U (U = 1 eV on Ce)", "program": "dft", "known_error": "In our tests on 74 crystals, none a known magnet or with a U, 83 quadrupole couplings lay typically 10% from the measured ones, but small ones can be far off, and in four salts with nearly degenerate d orbitals Fe's Mössbauer splittings were mostly 1.6 to 3 times too large."}, "notes": ["The gradients are for atoms at rest. Vzz is the tensor's principal value of largest size. A coupling is the size of eQVzz/h, for the isotope's tabulated quadrupole moment Q (Stone, IAEA, INDC(NDS)-0833, 2021).", "Spin–orbit coupling is left out, which can move the gradients at and beside Ce. In our tests it moved some heavy elements' by next to nothing, and Bi's in Bi₂Se₃ by over half.", "The gradients are those of the magnetic state, whose order, uneven filling of the orbitals or slight distortion can give a site a gradient or an asymmetry that the structure's symmetry forbids. Where it makes a site's atoms differ, the largest is given. An NQR line leaves out the hyperfine field of that order, which would split it.", "The remaining notes are on the crystal's structure and ground state.", "In our tests on UO₂, CeO₂ and CeF₃, the gap in r²SCAN+U was about 1 to 3 eV too narrow (against the measured gaps in Chen and Kaltsoyannis, J. Phys. Chem. C 126, 11426, 2022; Lukens et al., Chemical Science, 2023; and Itoh et al., Journal of Luminescence, 2009).", "r²SCAN+U can choose the wrong magnetic order, or give one to a crystal that really has none."], "caution": "The crystal's structure or ground state is in some doubt; see the notes after the results.", "structure": {"cell": {"a": 5.875, "b": 13.129, "c": 5.84}, "sites": [["Sr", "4a", 0, 0.089, 0], ["Ce", "4a", 0, 0.42, 0.0052], ["O", "8b", 0.2369, 0.4999, 0.2491], ["Br", "4a", 0, 0.2489, 0.477]], "relaxed_in": "r²SCAN+U (U = 1 eV on Ce)", "starting_structure": "a calculated one, made by putting other elements into a structure from the Materials Project or the Crystallography Open Database and relaxing it with the learned potential PET-OMat"}, "values": {"sites": {"Sr": {"Vzz_1e21_V_per_m2": 8.71, "asymmetry": 0.12, "isotope": "87Sr", "quadrupole_coupling_size_MHz": 64.2, "highest_NQR_line_MHz": 10.7}, "Ce": {"Vzz_1e21_V_per_m2": null}, "O": {"Vzz_1e21_V_per_m2": 0.91, "asymmetry": 0.27, "isotope": "17O", "quadrupole_coupling_size_MHz": 0.562, "highest_NQR_line_MHz": 0.166}, "Br": {"Vzz_1e21_V_per_m2": -4.61, "asymmetry": 0.04, "Vzz_axis": "along b", "isotope": "79Br", "quadrupole_coupling_size_MHz": 34.4, "highest_NQR_line_MHz": 17.2}}}, "ground_state": {"method": "r²SCAN+U", "program": "dft", "energy_above_hull_meV_per_atom": 36, "magnetic_order": "ferromagnetic", "kind_of_order_is_decided_in_this_method": false}, "notes_on_the_results": {"notes": ["In 10²¹ V/m², Vzz comes out as +15.0 (asymmetry 0.01) at Ce. That isn't given as a value, since the f shell may be partly filled, and this calculation can't be relied on for which of its orbitals are filled.", "Among the atoms of Br, Vzz lies along 2 different directions.", "By Löwdin's projections, Br's p orbital along the axis of Vzz holds 1.83 electrons, and the two across it 1.82 each on average. These counts move charge from anions to cations, so they compare only between sites with like neighbours, and to about 0.03 electron. In our tests an imbalance of under 0.2 electron followed the gradient poorly.", "The remaining notes are on the crystal's structure and ground state.", "The crystal's relaxation began in space group Cmcm with 10 atoms in the primitive cell, and didn't keep that symmetry.", "The magnetic order is undecided, since the lowest states are too close to rank with confidence.", "The gap depends on the order: in r²SCAN+U and on the same k-points, another state, with opposed spins and no net moment, has a gap that is 0.06 eV wider.", "The electrons with a U may settle in several states, and this is the lowest that a search found in this cell. An order of f orbitals can distort a crystal far more here than it really does."]}, "run_times": {"this_property": ["r²SCAN+U single point with electric field gradients (10 atoms, 270 k-points, spin-polarised): 58 s on 16 vCPUs (Intel Xeon).", "r²SCAN+U single point (10 atoms, 270 k-points, spin-polarised): 57 s on 16 vCPUs (Intel Xeon).", "Together these used 31 vCPU-minutes."]}}